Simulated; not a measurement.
{"formula": "Ba2CaB6O12", "space_group": "R-3c", "property": "spin–orbit splittings at the band edges", "method": {"name": "r²SCAN with spin–orbit coupling", "program": "dft", "known_error": "In our tests on 11 semiconductors with no atom heavier than tellurium, r²SCAN's split-off energies were typically 5% under the measured ones (in Carrier and Wei, arXiv:cond-mat/0403409), while its gaps are usually too narrow, and its spin splittings have had only one test against measurement (Sakano et al., arXiv:1205.3005)."}, "notes": ["The bands, and so the gap, were made self-consistent with spin–orbit coupling, with no atom moved.", "The crystal has an inversion, which with time reversal keeps every level twofold, so no band's spins are split.", "Coordinates of k are in the reciprocal axes of the conventional cell.", "The remaining notes are on the crystal's structure and ground state.", "The gap in r²SCAN is typically 20 to 30% too narrow, by our tests."], "values": {"r²SCAN_gap_without_the_coupling_eV": 5.64, "r²SCAN_gap_with_the_coupling_eV": 5.64, "valence_top_at": "near k = (0.31, 0.35, 0.54)", "conduction_bottom_at": "Γ", "valence_spin_splitting_meV": 0, "valence_spin_splitting_coefficient_α_eV_Å": 0, "conduction_spin_splitting_meV": 0, "conduction_spin_splitting_coefficient_α_eV_Å": 0}, "measured": ["Measured on Ba2Ca(BO2)6 (R-3): optical gap 6.97 eV (single crystal, UV transmission cutoff)."], "structure": {"cell": {"a": 7.153, "c": 35.59}, "sites": [["Ba", "12c", 0, 0, 0.1462], ["Ca", "6a", 0, 0, 0.25], ["B", "36f", 0.0457, 0.2184, 0.4582], ["O", "36f", 0.0024, 0.2507, 0.7937], ["O", "36f", 0.0437, 0.2107, 0.5428]], "relaxed_in": "r²SCAN", "starting_structure": "a calculated one from the Materials Cloud three-dimensional crystals database, as copied in the data set Massive Atomic Diversity"}, "ground_state": {"method": "r²SCAN", "program": "dft", "energy_above_hull_meV_per_atom": 0, "magnetic_order": "none"}, "notes_on_the_results": {"notes": ["Without the coupling, neither edge is a threefold level that lies clear of the other bands, so no split-off energy is given."]}, "run_times": {"this_property": ["r²SCAN+SOC single point with band energies (42 atoms, 25 k-points, with a search for the band edges over many further k-points): 32 s on 16 vCPUs (AMD EPYC)."]}}